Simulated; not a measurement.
{"formula": "PdSeO4", "space_group": "C2/c", "property": "point defect", "of": {"defect": "Nd on Pd's site"}, "method": {"name": "DD-RSH-CAM supercell at one k-point, with the atoms held where r²SCAN left them after a search in PBEsol, and corrected for its size, with the 4f electrons of Nd held in the core, as many as Nd³⁺ has", "program": "VASP 6.6.1, with our DFT code for the band gap and the permittivities, and pydefect 0.10.1 for the correction", "known_error": "This sort of defect wasn't checked systematically, but donors' levels deeper than 0.1 eV were 0.4 eV from measured ones on average, and anion vacancies' 0.2 eV; any level at which the 4f shell of Nd gains or loses an electron is missing, and so is any charge that needs one."}, "notes": ["Charges from +1 to −1 were calculated, in a supercell of 48 atoms whose images lie 9.9 Å apart. There, at one mean-value k-point, away from Γ, VASP relaxed ten defect structures with PBEsol, and then, with r²SCAN, the best at each charge that the defect held. A relaxation stops, often at its first step in the second functional, once it is predicted to gain under 4 meV more in the first or 8 meV in the second, and that gain is counted. One that runs out of steps may have up to 50 meV left. The size correction (after Kumagai and Oba) uses a static permittivity of 4.9 to 6.6 by axis.", "VASP then ran DD-RSH-CAM on three of the defect's structures and on the perfect cell, with the atoms held. Those are the states that were stable in r²SCAN or might become so, and the hybrid hasn't tested any other charge. The valence-band top is the perfect cell's highest level, moved by r²SCAN's step from its k-point to the true top, and the gap of 5.6 eV is DD-RSH-CAM's by our DFT code. DD-RSH-CAM's share of exact exchange falls from 100% at short range to 24% at long range, which is the inverse of the crystal's electronic permittivity, and is half way between at 0.4 Å. Where a band edge is made of d levels whose shell isn't full, DD-RSH-CAM's gap can be far too wide: by 1 to 3 eV in the monoxides from MnO to NiO (Liu et al., 2020, J. Phys.: Condens. Matter 32, 015502). In our tests it is 0.7 eV too wide in TiO₂, whose shell is empty, and in LiCoO₂, whose cobalt has no moment, it is 6.5 eV where HSE06 gives 4.2.", "This Nd has its usual valence at a charge of +1, so at −1 the last electrons may be trapped on the host's atoms beside it. Only the nearest neighbours are listed, so longer bonds may be left out.", "The remaining notes are on the crystal's structure and ground state.", "In our tests on compounds of Rh, Ir, Pd, Pt or Au with oxygen or a halogen, the gap in r²SCAN was typically 30 to 50% narrower than HSE06's, which may itself be too wide."], "caution": "Some of these results are doubtful; see the notes after them.", "structure": {"cell": {"a": 7.961, "b": 5.883, "c": 7.925, "beta": 96.81}, "sites": [["Pd", "4c", 0.25, 0.25, 0], ["Se", "4e", 0, 0.0712, 0.25], ["O", "8f", 0.0186, 0.2311, 0.0799], ["O", "8f", 0.1766, 0.0809, 0.7827]], "relaxed_in": "r²SCAN", "starting_structure": "a calculated one from the Materials Project"}, "values": {"host_band_gap_eV": 5.58, "stable_charges": [1, -1], "transition_levels": [{"charges": "+1/-1", "above_valence_band_eV": 3.59, "below_conduction_band_eV": 1.99}]}, "ground_state": {"method": "r²SCAN", "program": "our DFT code", "energy_above_hull_meV_per_atom": 77, "magnetic_order": "none"}, "notes_on_the_results": {"notes": ["As the Fermi level rises through the gap, the defect's charge goes from +1 to −1. (+1/−1) lies 3.59 eV above the valence-band top and 1.99 eV below the conduction-band bottom. It takes more than one electron at once (negative U), and there the charge 0 lies 0.55 eV higher.", "Counting from the valence-band top, the study from r²SCAN's energies, in HSE06's gap of 3.3 eV, has (+1/−1) at 1.84 eV. That puts (+1/−1) 1.46 eV below HSE06's conduction-band bottom.", "At a charge of +1, it has 6 O at 2.30 to 2.54 Å, where Pd had 4 O at 2.02 Å, and lies 1.2 Å off the site. At a charge of −1, it has 6 O at 2.13 to 2.58 Å, where Pd had 4 O at 2.02 Å, and lies 1.1 Å off the site, and one O atom has moved 0.9 Å towards the defect's site.", "At a charge of −1, DD-RSH-CAM leaves a force of 2.8 eV/Å, net of any in the perfect cell, on an atom, so that state might gain up to some tenths of an eV by relaxing.", "At a charge of 0 and −1 at least one starting structure didn't settle, or rearranged the whole cell, and is left out. The 4f electrons of Nd are held in the core, so any band edge, level or trapping that they would bring is left out.", "The remaining notes are on the crystal's structure and ground state.", "Learned potentials relaxed some other structures of this formula and put them higher, and DFT didn't calculate them, so one may still be lower."]}, "run_times": {"this_property": ["Our DFT code, r²SCAN DFPT permittivity and Born charges with their ground state (12 atoms, 96 k-points, further k-points of its own for the field's response): 27 s on 16 vCPUs (AMD EPYC).", "Our DFT code, RPA@r²SCAN dielectric matrix at one q-point with its ground state (12 atoms, 3 k-points, 769 empty bands, 150 eV screening cutoff): 11 s on 16 vCPUs (AMD EPYC).", "Our DFT code, DD-RSH-CAM single point (12 atoms, 48 k-points): 47 s on 16 vCPUs (AMD EPYC).", "Our DFT code, DD-RSH-CAM's screened stand-in single point with band energies (12 atoms, 48 k-points, bands at 6 k-points): 82 s on 16 vCPUs (AMD EPYC).", "Our DFT code, r²SCAN single point (12 atoms, 48 k-points): 10 s on 4 vCPUs (Intel Xeon Platinum 8488C).", "Our DFT code, HSE06 single point with band energies (12 atoms, 48 k-points, bands at 6 k-points): 73 s on 16 vCPUs (AMD EPYC).", "Our DFT code, r²SCAN single point with band energies (12 atoms, 108 k-points, bands at 4 k-points): 9 s on 4 vCPUs (AMD EPYC).", "Our DFT code, r²SCAN DFPT Γ-point phonons, permittivity and Born charges with their ground state (12 atoms, 96 k-points, further k-points of its own for the field's response): 41 s on 16 vCPUs (Intel Xeon).", "pydefect, finite-size charge corrections, 11 runs: 2 to 3 s each on 4 vCPUs (AMD EPYC), summing to 29 s.", "Its runs, timed or not, include those on the perfect crystal, and the semilocal search for the defect's structures."]}}